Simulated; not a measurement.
{"formula": "ScSe2Br2", "space_group": "P-1", "property": "spin–orbit splittings at the band edges", "method": {"name": "r²SCAN with spin–orbit coupling", "program": "dft", "known_error": "In our tests on 11 semiconductors with no atom heavier than tellurium, r²SCAN's split-off energies were typically 5% under the measured ones (in Carrier and Wei, arXiv:cond-mat/0403409), while its gaps are usually too narrow, and its spin splittings have had only one test against measurement (Sakano et al., arXiv:1205.3005)."}, "notes": ["The bands, and so the gap, were made self-consistent with spin–orbit coupling, with no atom moved.", "The crystal has an inversion, which with time reversal keeps every level twofold, so no band's spins are split.", "Coordinates of k are in the reciprocal axes of the conventional cell.", "The remaining notes are on the crystal's structure and ground state.", "The gap in r²SCAN+rVV10 is typically 20 to 30% too narrow, by our tests."], "structure": {"cell": {"a": 6.901, "b": 7.401, "c": 7.736, "alpha": 58.3, "beta": 85.88, "gamma": 62.57}, "sites": [["Sc", "2i", 0.1605, 0.1776, 0.4961], ["Se", "2i", 0.0705, 0.3073, 0.795], ["Se", "2i", 0.2397, 0.552, 0.4205], ["Br", "2i", 0.1539, 0.7707, 0.7568], ["Br", "2i", 0.4106, 0.1069, 0.2414]], "relaxed_in": "r²SCAN+rVV10", "starting_structure": "a calculated one from the Alexandria database"}, "values": {"r²SCAN_gap_without_the_coupling_eV": 1.33, "r²SCAN_gap_with_the_coupling_eV": 1.32, "valence_top_at": "near k = (−0.45, 0.09, 0.5)", "conduction_bottom_at": "near k = (0.19, 0.5, −0.02)", "valence_spin_splitting_meV": 0, "valence_spin_splitting_coefficient_α_eV_Å": 0, "conduction_spin_splitting_meV": 0, "conduction_spin_splitting_coefficient_α_eV_Å": 0}, "ground_state": {"method": "r²SCAN+rVV10", "program": "dft", "energy_above_hull_meV_per_atom": 90, "magnetic_order": "none"}, "notes_on_the_results": {"notes": ["Without the coupling, neither edge is a threefold level that lies clear of the other bands, so no split-off energy is given."]}, "run_times": {"this_property": ["r²SCAN single point (10 atoms, 36 k-points): 10 s on 4 vCPUs (Intel Xeon).", "r²SCAN single point (10 atoms, 150 k-points): 8 s on 16 vCPUs (Intel Xeon).", "r²SCAN single point with band energies, 2 runs (10 atoms, 36 k-points): 8 s (bands at 156 k-points) and 8 s (bands at 106 k-points) on 16 vCPUs (Intel Xeon).", "r²SCAN single point with band energies (10 atoms, 36 k-points, bands at 15 k-points): 11 s on 4 vCPUs (Intel Xeon).", "r²SCAN+SOC single point with band energies (10 atoms, 36 k-points, with a search for the band edges over many further k-points): 6 s on 16 vCPUs (AMD EPYC).", "Together these used 9.4 vCPU-minutes."]}}